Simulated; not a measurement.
{"title": "the first reaction of F• near the Si–Si dimer bond of (*O)(*Si)(*SiF)SiF, on Si(100)-(2×1), with one F on each dimer atom", "sort": "an etchant's first reaction at a bond", "process": "chemical etching, by neutral molecules or atoms in a vacuum, with no ions, light or solvent", "equation": "the surface + F(g) → F (on its neighbour Si52), with the surface's Si44–Si52 parted", "notation": "A star marks an atom that is bound to the rest of the solid, a dot a dangling bond, and (g) one molecule or atom in the gas.", "surface": "Si(100)-(2×1), with one F on each dimer atom. An O atom was put into one of the reacting atom's bonds to the solid.", "molecules": ["F, fluorine atom"], "method": {"slab": "The slab was cut from the bulk crystal, with 7 atomic layers and an H-capped back. The lowest 2 layers and their H are held. For this record DFT relaxed all but the 32 held atoms of the slab's 81 (Si₅₆H₁₆OF₈), in a periodic cell of 10.87 by 10.87 Å at 90° (1.18 nm²) that is 25 Å high.", "dft": "Plane-wave PAW DFT, with a cutoff of 570 eV (around which the plane waves fade out), a 2×2 mesh of k-points shifted from Γ by 0.5 and 0.5 of a step, Gaussian smearing of 0.01 eV and a dipole correction. Each gas is one molecule in a box, at the same cutoff. Structures were converged on r²SCAN+rVV10's own forces, to 0.03 eV/Å unless a doubt says otherwise, by our optimiser, in which a learned potential only chooses the next point. Each energy is then a single point with a search for lower electronic states, magnetic ones included. The values in HSE06-D3(BJ), rev-vdW-DF2 and RPBE are such single points on r²SCAN+rVV10's structures, and not those methods' own minima or saddles. RPBE has no dispersion term, so can put a state that dispersion binds, as it does a large adsorbed molecule, far too high.", "search": "Paths were searched with the potential PET-MAD (PET-MAD-S 1.6, learned from r²SCAN without spin), with D3(BJ) added. From 2 choices of reacting atoms it relaxed 97 poses with the bonds half made, tried to climb from 6 of them to saddles, and drove the bonds from 10 other starts, and found 10 paths, repeats included. The choices were of these sorts: at the reacting atom; at its neighbour. One of the lowest paths was then tried in DFT. A lower path, or another reaction altogether, may exist. Any barrier between the gas and the path's start wasn't searched for in DFT. Beside those counts, a second search from 24 new starts, with another learned potential, offered DFT no further path. Paths that begin after some other reaction were refused.", "clusters": "A value “on a cluster” is the slab's in HSE06-D3(BJ), plus the named method's less HSE06-D3(BJ)'s on H15F2Si9, which is cut from each structure around the reacting atoms, with H on its 15 cut bonds. A gas is its own cluster. Those runs are the DFT code's, all-electron and scalar-relativistic, with the functionals in x2c-TZVPPall with added diffuse functions, and with no counterpoise correction. CCSD(T) is on restricted Hartree–Fock orbitals, with a frozen core and frozen natural orbitals, in x2c-TZVPPall, and MP2 adds the step to x2c-QZVPPall with diffuse functions, without extrapolating. Whatever the cluster leaves out, such as most of a molecule's binding by dispersion, stays the hybrid's. As a test of the cut, the change from r²SCAN+rVV10 to HSE06-D3(BJ) in the reaction energy differs by 0.06 eV between cluster and slab, or 2% of that value.", "zero_point_terms": "They are harmonic, from the vibrations of 6 atoms at and around the reacting bonds, with all the others held.", "warnings": "The optimiser's points go through the program's interface for dynamics, which can warn of a trajectory's energy whenever the search jumps to an unrelated structure. A real change of electronic state at a given structure shows against its single point, and is then listed as a doubt."}, "known_errors": ["For five abstractions of H from silanes and germane by H or Br atoms in the gas, whose measured activation energies are 0.03 to 0.22 eV, r²SCAN+rVV10 and HSE06-D3(BJ) gave no barrier, and CCSD(T) on r²SCAN+rVV10's paths was 67% too low, so all missed our mark. The highest step of one atom's removal didn't predict the measured activation energies of eight whole etches of Si and SiO₂, and missed our mark. Three of those, all by halogens or their atoms, had a stage for which no path to a stable product was found, and the other five were off by 0.8 eV on average (about 80%).", "In a random 44 steps with a whole barrier, a harder search from another seed moved that by a mean 0.04 eV (3%), and lowered no highest saddle by over 0.05 eV, but in two it found only a barrier 0.3 or 0.5 eV (5 or 48%) higher. Of eight with a partial or stray path, it lowered one by 1.05 eV (75% of those barriers' mean). Of 11 with no barrier, it gave a saddle in one. ", "Energies are electronic ones, extrapolated to no smearing, with no zero-point, thermal or entropy terms and no spin–orbit coupling. They hold for this slab and coverage, and the slab's size wasn't varied for this case.", "Only this bond was searched, so the etchant may react more easily at another. "], "doubts": ["Semilocal DFT spreads an unpaired electron too widely, which usually lowers a radical's barriers, and can remove them.", "Some of these results are doubtful; see the notes after them."], "reacting_bonds": {"mechanism_searched": "A search for the cleavage of just this bond found no path from the whole etchant and surface. So this one asked only for the radical's binding to either of its atoms, and the equation tells what followed. A further try then did find a path for that cleavage, which has a record of its own.", "how_the_search_began": "at its neighbour", "bonds_to_form": ["Si52–F82"]}, "outcome": "No barrier was found along this path. DFT followed it downhill to the reacted state. It starts 0.32 eV below the reactants apart, with the gas's nearest atom 3.0 Å from one of the surface's.", "values": [{"quantity": "barrier from the path's start to its end", "definition": "No saddle was found, in r²SCAN+rVV10. The other methods didn't test that.", "eV": {"r²SCAN+rVV10": 0.0}}, {"quantity": "reaction energy", "definition": "The energy of the path's end less that of the reactants apart. It's negative where the step releases energy. The product is the minimum in which this path ends, and may not be the lowest.", "eV": {"r²SCAN+rVV10": -3.69, "CCSD(T) on a cluster": -3.4, "HSE06-D3(BJ)": -3.39, "rev-vdW-DF2": -3.87, "RPBE": -3.34, "ωB97M-V on a cluster": -3.48}, "agreement": "The slab's 3 methods with dispersion agree on the sign, and span 0.48 eV, or 13% of r²SCAN+rVV10's value. RPBE, without dispersion, has the same sign as r²SCAN+rVV10.", "zero_point_term_to_add_eV": {"r²SCAN+rVV10": 0.05}}], "notes": ["HSE06-D3(BJ)'s values, and those on a cluster that build on them, are less sure, since the program warned of the path's end (dispersion reference change)."], "states": {"about": "All of these are r²SCAN+rVV10's, unless a key names another method. An atom's number is its place in the cell, and a bonded neighbour is any atom within about 1.3 times the sum of the covalent radii, which at a saddle can be a mere contact. Energies count from the surface before the step, with any arriving gas far away. Bader's charges are left out where their basins were doubtful, and on a slab with covalent bonds between like atoms, where their signs can mislead. Löwdin's are on another scale, and are too positive by the electrons that their orbitals miss, as their mean shows. Atoms' moments are Hirshfeld's. A slab's gap and edges are those of the whole thin slab at its k-points, surface states and underside included, so they aren't the material's own. Those points omit Γ, so they can overstate even the slab's gap, and serve only to compare states. The dipole is the whole cell's, and is positive where its positive end is on top.", "in_order": [{"state": "the surface before the step", "is": "a minimum", "bonded_neighbours_Å": {"Si52": "F76 1.60, Si44 2.35, Si43 2.37, Si49 2.41"}, "loewdin_charges_e": {"Si52": 0.65, "mean of all atoms": 0.05}, "gap_eV": {"r²SCAN+rVV10": 1.65, "HSE06-D3(BJ)": 2.1}, "band_edges_from_the_vacuum_eV": {"r²SCAN+rVV10": {"highest_filled": -6.83, "lowest_empty": -5.18}, "HSE06-D3(BJ)": {"highest_filled": -7.21, "lowest_empty": -5.11}}, "dipole_e_Å": -1.04}, {"state": "the arriving gas", "is": "an atom of F", "bonded_neighbours_Å": {"F82": "none"}, "loewdin_charges_e": {"F82": 0.0, "mean of all atoms": 0.0}, "moments_muB": {"molecule": 1.0, "F82": 1.0}}, {"state": "the path's start", "is": "no minimum, but the point from which DFT's free relaxation began, as the potential's search placed it", "energy_eV": -0.32, "lengths_Å": {"Si52–F82": 3.63}}, {"state": "the path's end", "is": "a minimum", "energy_eV": -3.69, "lengths_Å": {"Si52–F82": 1.62}, "bonded_neighbours_Å": {"Si52": "F76 1.60, F82 1.62, Si43 2.41, Si49 2.41", "F82": "Si52 1.62"}, "loewdin_charges_e": {"Si52": 1.09, "F82": -0.47, "mean of all atoms": 0.05}, "moments_muB": {"cell": 1.0, "Si44": 0.39}, "gap_eV": {"r²SCAN+rVV10": 0.47, "HSE06-D3(BJ)": 0.8}, "dipole_e_Å": -1.11, "other_bonds_since_the_reactants": "Si44–Si52 parted"}]}, "structures": {"about": "Positions in Å of the reacting groups and the atoms that hold them, with the vacuum along +z. The minima and saddles are r²SCAN+rVV10's. The slab is periodic in its plane, so two bonded atoms may be printed a cell apart.", "the path's start": "Si43 4.01 1.45 13.80; Si44 6.77 4.13 13.73; Si49 3.58 5.08 15.31; Si52 5.05 3.18 15.05; F76 5.66 2.64 16.42; F82 3.28 2.60 18.16", "the path's end": "Si43 4.04 1.46 13.78; Si44 6.73 4.12 13.70; Si49 3.53 5.22 15.28; Si52 4.59 3.07 15.48; F76 5.92 2.87 16.34; F82 3.46 2.59 16.55"}, "notes_on_the_results": {"doubts": ["By the path's end, Si44–Si52 parted too. The search didn't ask for that, and the energies include it.", "The single point of the path's end, whose energy is the one used, lies 0.06 eV below the run that made its structure, so the two are probably in different electronic states.", "The program warned of the electronic state or energy of the path's end (changed spin)."]}, "run_times": ["relaxations with the learned potential PET-MAD and D3(BJ) (81 atoms): 47 s on 8 vCPUs (Intel Xeon).", "r²SCAN+rVV10 relaxation, with the learned potential PET-MAD choosing the steps, 10 runs (81 to 82 atoms): 28 to 2,450 s each on 16 vCPUs (AMD EPYC, Intel Xeon).", "r²SCAN+rVV10 single point, with a search for lower electronic states, 16 runs (81 to 82 atoms): 47 to 1,143 s each on 16 vCPUs (AMD EPYC, Intel Xeon, Intel Xeon 6975P-C, Intel Xeon Platinum 8259CL).", "search for the step's paths with the learned potential PET-MAD and D3(BJ), 2 runs (82 atoms): 1,169 to 3,348 s each on 16 vCPUs (AMD EPYC).", "starts for a second search with the learned potential PET-MAD and D3(BJ), 2 runs (82 atoms): 114 to 169 s each on 8 vCPUs (AMD EPYC, Intel Xeon).", "searches for saddles and their ends with a learned potential, and not DFT, 2 runs (82 atoms): 59 to 92 s each on one shared H100.", "single points on a second search's paths with the learned potential PET-MAD and D3(BJ) (82 atoms): 41 s on 4 vCPUs (Intel Xeon).", "r²SCAN+rVV10 relaxation of a molecule in the DFT code, with the learned potential PET-MAD choosing the steps (1 atoms): 19 s on 8 vCPUs (AMD EPYC).", "r²SCAN+rVV10 single point of a molecule in the DFT code, with a search for lower electronic states (1 atoms): 22 s on 8 vCPUs (AMD EPYC).", "r²SCAN+rVV10 search for saddles and their ends in the DFT code, with the learned potential PET-MAD choosing the steps, 3 runs (82 atoms): 1,719 to 17,422 s each on 16 vCPUs (Intel Xeon).", "search for the lowest product with the learned potential PET-MAD and D3(BJ) (82 atoms): 98 s on 16 vCPUs (Intel Xeon).", "rev-vdW-DF2 single point of a molecule in the DFT code, with a search for lower electronic states (1 atoms): 17 s on 8 vCPUs (AMD EPYC).", "RPBE single point of a molecule in the DFT code, with a search for lower electronic states (1 atoms): 8 s on 8 vCPUs (AMD EPYC).", "HSE06-D3(BJ) single point of a molecule in the DFT code, with a search for lower electronic states (1 atoms): 10 s on 8 vCPUs (AMD EPYC).", "rev-vdW-DF2 single point, with a search for lower electronic states, 4 runs (81 to 82 atoms): 36 to 239 s each on 16 vCPUs (AMD EPYC, Intel Xeon).", "RPBE single point, with a search for lower electronic states, 4 runs (81 to 82 atoms): 31 to 423 s each on 16 vCPUs (AMD EPYC, Intel Xeon, Intel Xeon 6975P-C).", "HSE06-D3(BJ) single point, with a search for lower electronic states, 4 runs (81 to 82 atoms): 16 to 21 s each on one H100.", "r²SCAN+rVV10 force constants by finite differences in the DFT code, 5 runs (81 to 82 atoms): 614 to 1,898 s each on 16 vCPUs (Intel Xeon).", "r²SCAN+rVV10 force constants by finite differences in the DFT code (1 atoms): 24 s on 8 vCPUs (AMD EPYC).", "single points of a molecule or a capped cluster in HSE06-D3(BJ), ωB97M-V, r²SCAN+rVV10, in a triple-zeta basis, in the DFT code, 5 runs (1 to 26 atoms): 3 to 109 s each on 8 vCPUs (AMD EPYC, AMD EPYC 9755, Intel Xeon).", "CCSD(T) of a molecule or a capped cluster in a triple-zeta basis, with MP2 in a quadruple-zeta one, in the DFT code, 3 runs (20 to 26 atoms): 229 to 1,290 s each on 32 vCPUs (AMD EPYC, Intel Xeon).", "CCSD(T) of a molecule or a capped cluster in a triple-zeta basis, with MP2 in a quadruple-zeta one, in the DFT code (1 atoms): 5 s on 8 vCPUs (AMD EPYC).", "search for open lines to the bond with the learned potential PET-MAD and D3(BJ) (82 atoms): 615 s on 16 vCPUs (AMD EPYC).", "r²SCAN+rVV10 search for a direct attack in the DFT code, with the learned potential PET-MAD choosing the steps, 5 runs (82 atoms): 1,574 to 11,122 s each on 16 vCPUs (AMD EPYC, Intel Xeon).", "first guesses at the step's saddles with the learned potential PET-MAD and D3(BJ) (82 atoms): 156 s on 16 vCPUs (Intel Xeon).", "relaxations with a learned potential, and not DFT (82 atoms): 14 s on one shared H100.", "checks of the proposed structures with the learned potential PET-MAD and D3(BJ) (82 atoms): 17 s on 8 vCPUs (AMD EPYC).", "search for an intact product with the learned potential PET-MAD and D3(BJ) (82 atoms): 315 s on 16 vCPUs (AMD EPYC).", "ωB97M-V single point of a molecule in the DFT code, with a search for lower electronic states (1 atoms): 30 s on 8 vCPUs (AMD EPYC).", "ωB97M-V single point, with a search for lower electronic states, 2 runs (81 to 82 atoms): 46 s each on one H100.", "CCSD(T) of a molecule or a capped cluster in a triple-zeta basis, with MP2 in a quadruple-zeta one, in the DFT code (19 atoms): 239 s on 16 vCPUs (Intel Xeon Platinum 8488C)."]}